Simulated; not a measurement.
{"formula": "MgZnSe2", "space_group": "R3m", "property": "point defect", "of": {"defect": "Se on Zn's site"}, "method": {"name": "HSE06 supercell at one k-point, with the atoms held where r²SCAN+rVV10 left them after a search in PBEsol, and corrected for its size", "program": "VASP 6.6.1, with our DFT code for the band gap and the permittivities, and pydefect 0.10.1 for the correction"}, "notes": ["Charges from +4 to −2 were calculated, in a supercell of 48 atoms whose images lie 10.8 Å apart. There, at one mean-value k-point, away from Γ, VASP relaxed 31 defect structures with PBEsol, and then, with r²SCAN+rVV10, the best at each charge that the defect held. A relaxation stops, often at its first step in the second functional, once it is predicted to gain under 4 meV more in the first or 8 meV in the second, and that gain is counted. One that runs out of steps may have up to 50 meV left. The size correction (after Kumagai and Oba) uses a static permittivity of 7.7 to 8.2 by axis.", "Only the nearest neighbours are listed, so longer bonds may be left out.", "The remaining notes are on the crystal's structure and ground state.", "The gap in r²SCAN+rVV10 is typically 20 to 30% too narrow, by our tests."], "caution": "Some of these results are doubtful; see the notes after them.", "values": {"host_band_gap_eV": 2.77, "stable_charges": [2, 1, 0, -1, -2], "transition_levels": [{"charges": "+2/+1", "above_valence_band_eV": 0.29, "below_conduction_band_eV": 2.48}, {"charges": "+1/0", "above_valence_band_eV": 0.75, "below_conduction_band_eV": 2.02}, {"charges": "0/-1", "above_valence_band_eV": 2.01, "below_conduction_band_eV": 0.76}, {"charges": "-1/-2", "above_valence_band_eV": 2.18, "below_conduction_band_eV": 0.58}]}, "structure": {"cell": {"a": 4.084, "c": 20.106}, "sites": [["Mg", "3a", 0, 0, 0], ["Zn", "3a", 0, 0, 0.5001], ["Se", "3a", 0, 0, 0.1279], ["Se", "3a", 0, 0, 0.6216]], "relaxed_in": "r²SCAN+rVV10", "starting_structure": "a calculated one from the Alexandria database"}, "ground_state": {"method": "r²SCAN+rVV10", "program": "our DFT code", "energy_above_hull_meV_per_atom": 32, "magnetic_order": "none"}, "notes_on_the_results": {"notes": ["VASP then ran HSE06 on five of the defect's structures and on the perfect cell, with the atoms held. Those are the states that were stable in r²SCAN or might become so, and the hybrid hasn't tested any other charge. The valence-band top is the perfect cell's highest level, moved by r²SCAN's step from its k-point to the true top, and the gap of 2.8 eV is HSE06's by our DFT code.", "As the Fermi level rises through the gap, the defect's charge goes from +2 to +1, then 0, then −1, then −2. (+2/+1) lies 0.29 eV above the valence-band top and 2.48 eV below the conduction-band bottom. (+1/0) lies 0.75 eV above the valence-band top and 2.02 eV below the conduction-band bottom. (0/−1) lies 2.01 eV above the valence-band top and 0.76 eV below the conduction-band bottom. (−1/−2) lies 2.18 eV above the valence-band top and 0.58 eV below the conduction-band bottom.", "Counting from the valence-band top, the study from r²SCAN+rVV10's energies, in the same gap, has (+2/+1) at 0.28 eV; (+1/0) at 0.81 eV; (0/−1) at 1.90 eV; (−1/−2) at 2.17 eV.", "At a charge of +2, it has 4 Se at 2.55 to 2.64 Å, where Zn had 4 Se at 2.44 to 2.48 Å. At a charge of +1, with one unpaired electron and 85% of the atoms' spin on two Se, it has 3 Se at 2.53 to 2.59 Å, where Zn had 4 Se at 2.44 to 2.48 Å (of which 1 Se is now 3.11 Å away), and lies 0.6 Å off the site. At a charge of 0, it has 3 Se at 2.54 to 2.59 Å, where Zn had 4 Se at 2.44 to 2.48 Å (of which 1 Se is now 3.41 Å away), and lies 0.9 Å off the site. At a charge of −1, with one unpaired electron and 57% of the atoms' spin on one Se, it has 2 Se at 2.50 to 2.72 Å and 1 Mg at 2.95 Å, where Zn had 4 Se at 2.44 to 2.48 Å (of which 2 Se are now 3.09 to 3.46 Å away), and lies 1.2 Å off the site. At a charge of −2, it has 1 Se at 2.42 Å, 1 Zn at 2.50 Å and 1 Mg at 2.64 Å, where Zn had 4 Se at 2.44 to 2.48 Å (of which 3 Se are now 3.04 to 3.76 Å away), and lies 1.8 Å off the site, and one Se atom has moved 1.3 Å away from the defect's site.", "That near the valence-band top, and at so high a charge, (+2/+1) may not lie in the gap at all, given the error of the correction for the cell's size.", "The charge −1 is stable by only 0.09 eV, which is within this method's error, so it may not be stable at all. HSE06 often makes so wide a gap too narrow, by a few tenths of an eV or, in the widest, by over 2 eV, so levels may lie further from one edge or both than is given, and one just inside the true gap may be missed.", "The remaining notes are on the crystal's structure and ground state.", "Another structure of this formula, one from Alexandria in space group Pna2_1, lies 8 meV per atom below the crystal."], "on_the_method": {"known_error": "This sort of defect wasn't checked systematically, but donors' levels deeper than 0.1 eV were 0.3 eV from measured ones on average, and anion vacancies' 0.5 eV."}}, "run_times": {"this_property": ["Our DFT code, r²SCAN single point, 2 runs (4 atoms): 5 s (108 k-points) and 8 s (500 k-points) on 4 vCPUs (AMD EPYC).", "Our DFT code, r²SCAN single point with band energies, 2 runs (4 atoms, 108 k-points): 4 s (bands at 3 k-points) and 6 s (bands at 68 k-points) on 4 vCPUs (AMD EPYC).", "Our DFT code, HSE06 single point (4 atoms, 108 k-points): 12 s on 16 vCPUs (AMD EPYC).", "Our DFT code, r²SCAN single point with band energies (4 atoms, 196 k-points, bands at 4 k-points): 4 s on 4 vCPUs (AMD EPYC).", "Our DFT code, r²SCAN DFPT Γ-point phonons, permittivity and Born charges with their ground state (4 atoms, 196 k-points, further k-points of its own for the field's response): 30 s on 4 vCPUs (AMD EPYC).", "pydefect, finite-size charge corrections, 33 runs: 2 to 3 s each on 4 vCPUs, summing to 70 s.", "Its runs, timed or not, include those on the perfect crystal, and the semilocal search for the defect's structures."]}}